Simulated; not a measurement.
{"formula": "BaCuF4", "space_group": "Cmc2_1", "property": "lattice thermal conductivity", "of": {"temperature_K": 600}, "method": {"name": "the phonons' Boltzmann equation with three-phonon, four-phonon and isotope scattering but none by spins, and wave-like tunnelling between branches, on forces from r²SCAN", "program": "The DFT code, phono3py 4.13 and FourPhonon 1.3, with our own scripts for the force constants", "known_error": "In our tests near 300 K, some in PBEsol, crystals that were too anharmonic for this method or had imaginary modes came out at 0.3 to 4 times the measured value."}, "notes": ["An element's sites are numbered in the order in which the structure lists them.", "Wavevectors q are in the reciprocal axes of the conventional cell. After ≡ comes the shortest equivalent one.", "The remaining notes are on the crystal's structure and ground state.", "r²SCAN can choose the wrong magnetic order, or give one to a crystal that really has none."], "caution": "Some of these results are doubtful; see the notes after them.", "values": {"conductivity_W_per_m_K": null}, "structure": {"cell": {"a": 4.536, "b": 13.861, "c": 5.481}, "sites": [["Ba", "4a", 0, 0.1339, 0], ["Cu", "4a", 0, 0.4057, 0.0227], ["F", "4a", 0, 0.0717, 0.5181], ["F", "4a", 0, 0.3009, 0.2407], ["F", "4a", 0, 0.3238, 0.7494], ["F", "4a", 0, 0.4817, 0.3193]], "relaxed_in": "r²SCAN", "starting_structure": "a measured one from the Crystallography Open Database"}, "ground_state": {"method": "r²SCAN", "program": "dft", "energy_above_hull_meV_per_atom": 0, "magnetic_order": "antiferromagnetic"}, "notes_on_the_results": {"notes": ["The conductivity isn't settled, since in displacements as large as thermal motion's at 600 K the cubic forces are 31.1% of the harmonic ones, and we trust force constants of the lattice at rest only up to 30%. The fitted force constants give no imaginary phonon.", "Its phonons' widths are on average 17.2% of their frequencies, counting none as over 100%, where we trust this perturbation theory only up to 8%. The solution itself came to 0.89 W/(m K), as a mean over directions. That and the figures below may be far off, and count as no values. In our tests, crystals that were too anharmonic mostly came out at 0.4 to 0.9 times their measured conductivities, but CuI at 4 times. The force constants were fitted to the forces in 58 randomly displaced supercells, with Born charges found by perturbation theory with PBEsol+U, on the crystal as relaxed in that, with a U of 7 eV on Cu.", "By direction, the solution came to 0.81 W/(m K) along a, 0.77 along b and 1.08 along c.", "The forces are those of the antiferromagnetic state that was calculated, at 0 K. Its spins then have less symmetry than the crystal, so the fit averages the force constants over their domains, and misses the harmonic forces by 0.8%. Heat that the spins carry is left out, and so is their scattering of phonons. That scattering would lower the lattice's part, above all where the spins are disordered. In our test at 300 K, MnF₂, MnO and MnTe, and NiO and Fe₂O₃ with a U, came out at 0.7 to 1.4 times their measured conductivities, but Cr₂O₃ at 3.4 times.", "The heat capacity is 2.80 MJ/(m³ K). In displacements as large as classical thermal motion's, the cubic forces are 31% of the harmonic ones. The strongest bonds set that figure, which says little of a loosely held atom. Over all the modes, most of which carry little heat, the phonons' widths are on average 17.2% of their frequencies. Four-phonon collisions make 21% of the scattering of those that carry the heat.", "Half of the heat is carried by phonons below 44 cm⁻¹, and nine tenths below 290, in a spectrum that reaches 562. Half is carried by free paths of over 3.3 nm, in modes that hold 0.81% of the heat capacity. Half is carried by phonons that are faster than 2.1 km/s, and half by those that live longer than 1.4 ps. These medians follow whichever modes still carry the heat, so more scattering can raise them.", "By frequency, in steps of 50 cm⁻¹ from zero, the shares of the heat are 56, 19, 6, 4, 3, 2, 1 and 4%, with 5% above 400. By branch, counted from the lowest at each wavevector, the first 6 carry 23, 27, 18, 2, 2 and 2%, and the other 30 together 26%.", "These are the 8 modes with the largest shares of the heat on this mesh of 858 wavevectors, each with its number of equivalent wavevectors, its frequency, speed and lifetime, and their joint share: branch 2 at q = (1/13, 0, 0), ×2, 14 cm⁻¹, 2.6 km/s, 22 ps, 3.2%; branch 2 at q = (0, 0, 1/11), ×2, 14 cm⁻¹, 2.5 km/s, 21 ps, 2.7%; branch 3 at q = (1/13, 0, 1/11), ×4, 36 cm⁻¹, 4.4 km/s, 3.0 ps, 2.3%; branch 3 at q = (1/13, 0, 0), ×2, 25 cm⁻¹, 4.2 km/s, 6.0 ps, 2.3%; branch 3 at q = (0, 0, 1/11), ×2, 26 cm⁻¹, 4.5 km/s, 5.2 ps, 2.3%; branch 1 at q = (0, 1/3, 1/11), ×4, 21 cm⁻¹, 2.2 km/s, 7.8 ps, 1.9%; branch 1 at q = (1/13, 0, 0), ×2, 12 cm⁻¹, 2.0 km/s, 19 ps, 1.8%; branch 2 at q = (0, 1/3, 0), ×2, 16 cm⁻¹, 2.0 km/s, 13 ps, 1.8%. The modes nearest Γ also stand for the longer waves that the mesh misses, so their shares, and those of the lowest frequencies, depend on the mesh. The four-phonon rates are sampled at random, so the lifetime and share of a mode that is scattered mostly that way can be far off.", "It would be 13% higher without four-phonon scattering, the same with one isotope of each element, and the same by relaxation times, which treat every collision as resisting the flow. Tunnelling between modes gives 55% of it, or 0.49 W/(m K), which is left out of the shares of the heat above. Our own correction for the longest sound waves, which phono3py's mesh samples poorly, gives 5% of the conductivity. In grains of 100 nm, whose walls scatter every phonon, it is 0.85 W/(m K), or 96% as much. Of the heat in those grains, tunnelling aside, half is carried below 47 cm⁻¹ and nine tenths below 321, and the lowest three branches carry 65%. With the bulk crystal's tunnelling, the conductivity within such a grain is 0.77 W/(m K) along a, 0.75 along b and 1.04 along c. Tunnelling isn't calculated again for the mean values without four-phonon scattering, with one isotope of each element and in grains, but is held at 0.49 W/(m K).", "By the fitted force constants, the lowest optical mode at Γ is 68 cm⁻¹, with 70% of its kinetic energy on Ba, 20% on F and 11% on Cu; and the lowest mode of the waves that double the cell, at the zone-boundary point q = (1, 0, 0) ≡ (0, 1, 0), is 34 cm⁻¹, moving the atoms mostly along c, with 36% of its kinetic energy on Ba, 33% on F (13% on F4) and 31% on Cu. Under 40 cm⁻¹ the fit can be off by tens of cm⁻¹, and can hide a weak instability.", "At 600 K its phonons are strongly damped. Heat then also shifts their frequencies, which is left out, and can change the value by a third or more.", "A separate calculation of its harmonic spectrum, by frozen waves, found no imaginary mode at its own wavevectors.", "The remaining notes are on the crystal's structure and ground state.", "Learned potentials relaxed some other structures of this formula and put them higher, and DFT didn't calculate them, so one may still be lower.", "Without a U, the gap in r²SCAN of a compound with moments on an open d shell can be several times too narrow."]}, "run_times": {"this_property": ["Drawing of randomly displaced supercells: 2 s on 4 vCPUs (Intel Xeon).", "r²SCAN single point, 62 runs (spin-polarised): from 26 s (72 atoms, 2×2×2 k-mesh) to 3.0 min (120 atoms, 12 k-points) on 16 vCPUs (AMD EPYC), summing to 64 min.", "PBEsol+U single point, 4 runs (24 atoms, spin-polarised): from 12 s (18 k-points, light settings) to 21 s (36 k-points) on 4 vCPUs, summing to 67 s.", "PBEsol+U single point (24 atoms, 120 k-points, spin-polarised): 20 s on 16 vCPUs (AMD EPYC).", "PBEsol+U search for the lowest filling of the orbitals, 2 runs (24 atoms, 8 k-points, spin-polarised, light settings): 11 to 38 s each on 4 vCPUs.", "PBEsol+U relaxation (24 atoms, 36 k-points, spin-polarised, 6 steps): 21 s on 16 vCPUs (AMD EPYC).", "PBEsol+U single point with band energies, 3 runs (24 atoms, 120 k-points, spin-polarised): from 31 s (bands at 15 k-points) to 57 s (bands at 67 k-points) on 16 vCPUs (AMD EPYC), summing to 2.4 min.", "PBEsol+U DFPT permittivity and Born charges with their ground state (24 atoms, 50 k-points, 72-point k-mesh for the field's response in a reduced basis, spin-polarised): 4.8 min on 16 vCPUs (AMD EPYC).", "phono3py and FourPhonon, phonon Boltzmann transport with three-phonon scattering and randomly sampled four-phonon processes, after a fit of force constants to given forces (12 atoms, 858 three-phonon q-points): 5.2 min on 16 vCPUs (AMD EPYC).", "Together these used 21 vCPU-hours."]}}